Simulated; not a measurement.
{"formula": "NiCoGeO4", "space_group": "Imma", "property": "electronic permittivity and Born charges", "method": {"name": "HSE06 perturbation theory, with the ions held, on the structure from r²SCAN+U (U = 2.4 eV on Ni and 2.3 eV on Co), in its magnetic order and averaged over that order's domains", "program": "dft", "known_error": "In our tests of HSE06 on 15 magnetic insulators, beside four in which it gave no value or didn't finish, the electronic permittivity was typically 6% from the measured one, and no crystal's mean error was much over 10%, except in two compounds of Eu, whose values were 20 and 51% too high."}, "notes": ["The indices and the reflectance, at normal incidence, hold well below the gap and above the vibrations, and the polarisability is by Clausius and Mossotti's relation. A single permittivity is a mean over directions, and the single index and the reflectance follow from the mean electronic permittivity. The principal indices are listed lowest first, and the birefringence is their spread.", "Tensors have x along a and y in the plane of a and b, and a Born tensor is that of the atom at its site's listed position, with a row for each direction of the field. An element's sites are numbered in the structure's order.", "The structure's stability wasn't tested in HSE06.", "The remaining notes are on the crystal's structure and ground state.", "In our tests on oxides, the gap in r²SCAN with a U missed measured ones by 0.5 eV on average, and was about as often too wide as too narrow.", "r²SCAN+U can choose the wrong magnetic order, or give one to a crystal that really has none."], "structure": {"cell": {"a": 5.845, "b": 5.883, "c": 8.277}, "sites": [["Ni", "4a", 0, 0, 0], ["Co", "4c", 0.25, 0.25, 0.25], ["Ge", "4e", 0, 0.25, 0.6263], ["O", "8h", 0, 0.0034, 0.7503], ["O", "8i", 0.2505, 0.25, 0.9978]], "relaxed_in": "r²SCAN+U (U = 2.4 eV on Ni and 2.3 eV on Co)", "starting_structure": "a calculated one from the Alexandria database"}, "values": {"electronic_permittivity": 4.1, "refractive_index": 2.03, "principal_refractive_indices": [2.02, 2.027, 2.03], "birefringence": 0.009, "reflectance_below_the_gap": 0.115, "electronic_polarisability_Å3_per_formula_unit": 8.64, "electronic_permittivity_tensor": [[4.11, 0, 0], [0, 4.08, 0], [0, 0, 4.12]], "born_charges_e": [{"site": "Ni", "mean": 2.15, "tensor": [[2.25, 0, 0], [0, 2.05, -0.2], [0, -0.19, 2.14]]}, {"site": "Co", "mean": 2.25, "tensor": [[2.08, 0, -0.11], [0, 2.41, 0], [-0.14, 0, 2.27]]}, {"site": "Ge", "mean": 3.59, "tensor": [[3.63, 0, 0], [0, 3.55, 0], [0, 0, 3.59]]}, {"site": "O1", "mean": -2.0, "tensor": [[-1.64, 0, 0], [0, -2.34, 0.49], [0, 0.51, -2.02]]}, {"site": "O2", "mean": -1.99, "tensor": [[-2.34, 0, 0.5], [0, -1.66, 0], [0.49, 0, -1.98]]}]}, "ground_state": {"method": "r²SCAN+U", "program": "dft", "energy_above_hull_meV_per_atom": 19, "magnetic_order": "antiferromagnetic"}, "notes_on_the_results": {"notes": ["The remaining notes are on the crystal's structure and ground state.", "The crystal lies 19 meV per atom above another structure of this formula, one built by analogy with a form of ZnNiGeO₄, in space group P4_122."]}, "run_times": {"this_property": ["HSE06 single point (28 atoms, 18 k-points, spin-polarised): 5.2 min on 16 vCPUs (AMD EPYC).", "HSE06 DFPT permittivity and Born charges with their ground state (28 atoms, 18 k-points, further k-points of its own for the field's response, spin-polarised): 8.3 min on 32 vCPUs (Intel Xeon).", "Together these used 5.8 vCPU-hours."]}}